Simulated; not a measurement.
{"formula": "MnF2", "space_group": "P4_2/mnm", "property": "the optical frequencies, with the atoms that move in each", "method": {"name": "lattice dynamics at Γ, starting from the crystal as relaxed in r²SCAN+D4", "program": "our DFT code", "run_in": "r²SCAN+D4", "as_run": ["Our DFT code calculated the vibrations at Γ from displacements in r²SCAN+D4, for the relaxed crystal, in its magnetic order."], "in_general": "The harmonic frequencies at the zone centre of the primitive cell are calculated in the ground state's own method and magnetic order, for a metal or an insulator. They leave out the longitudinal shift, anharmonicity and the rest of the zone, so they can't show that a crystal is stable. Against 15 or more crystals' measurements, r²SCAN's and HSE06's highest frequency was typically 2 or 3% off, more if soft. Our DFT code gives the force constants, or VASP the forces on displaced atoms, from which our own scripts take them. The scripts impose the crystal's symmetry and the acoustic sum rule, and find the modes."}, "notes": ["Our DFT code calculated the vibrations at Γ from displacements in r²SCAN+D4, for the relaxed crystal, in its magnetic order."], "values": {"lowest_optical_vibration_at_Γ_in_cm⁻¹": 43, "highest_vibration_at_Γ_without_the_longitudinal_shift_in_cm⁻¹": 481}, "structure": {"cell": {"a": 4.854, "c": 3.29}, "sites": [["Mn", "2a", 0, 0, 0], ["F", "4f", 0.3037, 0.3037, 0]], "relaxed_in": "r²SCAN+D4", "starting_structure": "a measured one from the Crystallography Open Database"}, "notes_on_the_results": {"notes": ["Optical vibrations at Γ in cm⁻¹, each with the element that has the largest share of its kinetic energy: 43 (100% F), 115 (76% Mn), 149 (×2, 75% F), 218 (100% F), 235 (×2, 100% F), 258 (×2, 97% Mn), 281 (59% F), 324 (76% F), 333 (100% F), 369 (×2, 82% F), 481 (100% F). In a polar crystal these are the transverse frequencies.", "Each element's frequency in cm⁻¹, if one of its atoms moved in every primitive cell, all in step, with the other atoms held, as a root mean square over sites and directions: Mn 207 and F 272. That leaves out the forces between an atom and its own copies, the nearest 3.3 Å away, so an atom that moved alone could be far faster. The root mean square of all the frequencies at Γ, with the three acoustic ones as zero, is 253 cm⁻¹."]}, "run_times": {"this_calculation": ["Our DFT code, r²SCAN+D4 finite-difference Γ-point phonons with their ground state (6 atoms, 175 k-points, spin-polarised): 54 s on 16 vCPUs (Intel Xeon)."]}}